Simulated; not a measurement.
{"formula": "Sc5S6", "space_group": "C2/m", "property": "surface energy and work function", "of": {"face": "(1 0 -1)", "termination": "Sc5S6, with Sc5S6 at 2.60 Å beneath it as cut"}, "method": {"name": "r²SCAN on a slab", "program": "dft", "known_error": "In our r²SCAN tests, work functions were 0.2 eV too low on average and up to 0.7 (37 faces of 16 crystals), and five elements' mean surface energies within 21% of measurement; compounds' are untested."}, "notes": ["The surface stress is rough: in our test on one face of a metal, it went from 0.8 to 1.9 N/m with the mesh and the thickness.", "The cut breaks 12.4 Sc–S (2.59 to 2.61 Å) bonds per nm², for the two new faces together.", "The slab is bare and stoichiometric. A learned potential (PET-OMat) chose its cut and starting positions, from which r²SCAN relaxed it. A reconstruction may have been missed, and no other thickness was tried."], "values": {"surface_energy_J_per_m2": 0.62, "work_function_eV": 3.19, "tensile_surface_stress_averaged_over_directions_N_per_m": 1.5, "outer_atoms_move_out_from_slab_middle_A": {"S": {"least": 0.07, "greatest": 0.36}, "Sc": -0.18}}, "structure": {"cell": {"a": 6.364, "b": 11.001, "c": 6.349, "beta": 109.54}, "sites": [["Sc", "2a", 0, 0, 0], ["Sc", "4g", 0, 0.3371, 0], ["Sc", "4h", 0, 0.1655, 0.5], ["S", "4i", 0.2494, 0, 0.7471], ["S", "8j", 0.2488, 0.1674, 0.2485]], "relaxed_in": "r²SCAN", "starting_structure": "a calculated one from the Alexandria database", "slab": {"atoms": 44, "thickness_A": 10.4, "surface_cell": {"a": 7.33, "b": 11.0, "gamma": 90.0}}}, "ground_state": {"method": "r²SCAN", "program": "dft", "energy_above_hull_meV_per_atom": 0, "magnetic_order": "none"}, "run_times": {"this_property": ["The learned potential PET-OMat, first guess at the structure, which DFT may not use (11 atoms): 9 s on 4 vCPUs (AMD EPYC).", "The learned potential PET-OMat, screening and relaxations of candidate slabs, 3 runs (at most 112 atoms): from 28 s (1 face) to 5.2 min (17 faces) on 16 vCPUs, summing to 7.1 min.", "r²SCAN relaxation in a fixed cell, 3 runs (cell with vacuum): from 26 s (22 atoms, 36 k-points, 4 steps) to 46 s (44 atoms, 20 k-points, 5 steps) on 16 vCPUs (AMD EPYC), summing to 1.7 min.", "r²SCAN single point, 5 runs: from 16 s (11 atoms, 891 k-points) to 47 s (44 atoms, 42 k-points, cell with vacuum) on 16 vCPUs (AMD EPYC), summing to 2.6 min.", "r²SCAN single point (11 atoms, 1,050 k-points): 77 s on 4 vCPUs (AMD EPYC 9R45).", "Together these used 3.1 vCPU-hours.", "These runs were for 3 cuts of its faces together."]}}